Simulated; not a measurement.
{"formula": "EuPaAs2", "space_group": "R-3m", "property": "Mössbauer parameters", "of": {"nucleus": "151Eu"}, "method": {"name": "r²SCAN+rVV10", "program": "dft", "known_error": "In our tests its isomer shifts missed 26 measured ones by 1.3 mm/s on average, of a range of 14."}, "notes": ["The parameters are for atoms at rest. Velocities are for the γ ray of 21.54 keV. The coupling is eQVzz, for the ground level's tabulated quadrupole moment Q of +903 mb (Stone, IAEA, INDC(NDS)-0833, 2021).", "The isomer shift is against EuF₃, from the density at the nucleus by a straight line that is fitted to the measured shifts of 26 sites. It spreads the shifts of Eu(II) about half as widely again as they are measured. For Eu(III) it has held only in oxides and a fluoride. Beside Cl and Br, r²SCAN left that ion partly divalent, and its shift 4 mm/s too low. We haven't compared this nucleus's calculated couplings with measured ones.", "Spin–orbit coupling is left out, which can move the gradients at and beside Eu and Pa. In our tests it moved some heavy elements' by next to nothing, and Bi's in Bi₂Se₃ by over half.", "The gradients are those of the magnetic state, whose order, uneven filling of the orbitals or slight distortion can give a site a gradient or an asymmetry that the structure's symmetry forbids.", "In a metal, Eu that is really trivalent or of intermediate valence can come out too nearly divalent, with a shift that is several mm/s too low.", "The remaining notes are on the crystal's structure and ground state.", "Few compounds of Pa have been made, so a missing competing phase is likelier than usual.", "r²SCAN can make the volume of a compound of divalent Eu 5% too small.", "A partly filled 5f shell has several states in r²SCAN, and a calculation can end in one that is up to 0.1 eV per atom above the lowest, with another gap and another ranking of the magnetic orders. In our tests, r²SCAN's volumes for metals with moments on uranium, plutonium or americium ran from 6% too small to 15% too large.", "The ground state's moments on protactinium are the spins alone, without the orbital moments that spin–orbit coupling brings. The real moments on protactinium, and their order, may be quite different, and in many such metals they vanish.", "r²SCAN+rVV10 can give a metal moments that are too large, or that the real one lacks, and can choose the wrong order."], "caution": "The crystal's structure or ground state is in some doubt; see the notes after the results.", "structure": {"cell": {"a": 4.178, "c": 20.694}, "sites": [["Eu", "3a", 0, 0, 0], ["Pa", "3b", 0, 0, 0.5], ["As", "6c", 0, 0, 0.2441]], "relaxed_in": "r²SCAN+rVV10", "starting_structure": "a calculated one from the Alexandria database"}, "values": {"sites": {"Eu": {"isomer_shift_mm_per_s": -8.8, "quadrupole_coupling_mm_per_s": -2.99, "Vzz_1e21_V_per_m2": -2.38, "asymmetry": 0, "Vzz_axis": "along c"}}}, "ground_state": {"method": "r²SCAN+rVV10", "program": "dft", "energy_above_hull_meV_per_atom": 3, "magnetic_order": "antiferromagnetic", "kind_of_order_is_decided_in_this_method": false}, "notes_on_the_results": {"notes": ["No hyperfine field is given, since in our tests at Eu and Gd its contact part was 3 to 8 times the whole measured field.", "The remaining notes are on the crystal's structure and ground state.", "The magnetic order is undecided, since the lowest states are too close to rank with confidence.", "r²SCAN puts europium's filled 4f states too high, which often closes a gap. In that functional the crystal's electrons nearly fill whole bands, so the real one may well be a semiconductor. DFT can miss strong correlation in the 5f bands of protactinium, so the real states at the Fermi level may be quite different.", "Spin–orbit coupling takes the ground state's density of states at the Fermi level from 0.93 to 1.26 per eV per atom. So large a change may come from a sharp peak, and is then unreliable."]}, "run_times": {"this_property": ["r²SCAN+rVV10 single point with electric field gradients, 2 runs (8 atoms, spin-polarised): 1.8 min (1,024 k-points) and 2.6 min (2,000 k-points) on 16 vCPUs (Intel Xeon)."]}}